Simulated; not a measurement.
{"formula": "Rb3ICl2", "space_group": "P-3m1", "property": "refractive index and optical absorption", "method": {"name": "r²SCAN+rVV10 by independent particles, moved to HSE06's gap, without excitons, local fields, phonons or spin–orbit coupling", "program": "dft", "known_error": "In our tests on 54 crystals with direct gaps over 1.2 eV, it missed the refractive index measured below the gap by 3% on average, while Abbe numbers were about a quarter too high, and absorption near the edge was often only half the measured."}, "notes": ["If p, d or f levels of I form a band edge, spin–orbit coupling mixes them, which can shrink the spread between polarisations.", "The onsets rest on HSE06's gap, which is too narrow in such halides, and leave out excitons, which lower a real edge and so take back part of that error. In our tests on five, that gap lay from 1.5 eV under the measured edge of absorption to 0.3 above it.", "The remaining notes are on the crystal's structure and ground state.", "The gap of a halide in r²SCAN+rVV10 is typically 25 to 35% too narrow, by our tests.", "With spin–orbit coupling a gap in r²SCAN+rVV10 is usually too narrow, so it needn't be nearer the real one than the gap without."], "caution": "Some of these results are doubtful; see the notes after them.", "structure": {"cell": {"a": 4.799, "c": 11.776}, "sites": [["Rb", "1a", 0, 0, 0], ["Rb", "2d", "1/3", "2/3", 0.3059], ["I", "1b", 0, 0, 0.5], ["Cl", "2d", "1/3", "2/3", 0.8473]], "relaxed_in": "r²SCAN+rVV10", "starting_structure": "a calculated one from the Open Quantum Materials Database"}, "values": {"refractive_index_at_long_wavelengths": 1.62, "electronic_permittivity": 2.61, "refractive_index_at_589_nm": 1.64, "refractive_index_at_589_nm_by_polarisation": {"across c": 1.64, "along c": 1.65}, "birefringence_at_long_wavelengths": 0.007, "birefringence_at_589_nm": 0.008, "abbe_number": 36, "onset_of_direct_absorption_at_1_per_μm_eV": 4.93, "onset_above_band_gap_eV": 0.14, "onset_of_direct_absorption_at_10_per_μm_eV": 6.14, "direct_absorption_at_589_nm_per_μm": 0, "efficiency_of_an_ideal_solar_cell_0.5_μm_thick_by_direct_absorption_percent": 0.0}, "ground_state": {"method": "r²SCAN+rVV10", "program": "dft", "energy_above_hull_meV_per_atom": 15, "magnetic_order": "none"}, "notes_on_the_results": {"notes": ["Every transition is moved up by 0.59 eV, which makes the least direct gap 4.79 eV, as in HSE06. That is also its band gap.", "The transition across r²SCAN+rVV10's least direct gap, at Γ, is allowed: its Kane energy 2|p|²/m is 1.40 eV, as a mean over polarisations (2.1 across c and 0.00 along c). That is summed over the 2 transitions within about 0.03 eV of the lowest.", "Some polarisation reaches 1 per μm at 4.85 eV, and at 5.47 eV all of them do, a spread of 0.62 eV. By axis, it is first reached at 4.85 eV across c and 5.47 eV along c. In between, the strongest absorption falls back to 1.9 per μm, at 5.46 eV.", "Up to 12 eV, the mean ε₂, smoothed by 0.1 eV, has peaks of 2.7 at 6.9 eV, 3.0 at 7.6 eV and 3.9 at 9.5 eV.", "Spin–orbit coupling, which is left out, narrows the least direct gap by 0.33 eV, and may move the onsets by as much."]}, "run_times": {"this_property": ["HSE06 single point with band energies (6 atoms, 36 k-points, bands at 2 k-points): 10 s on 16 vCPUs (Intel Xeon).", "r²SCAN+rVV10 single point with independent-particle optics (6 atoms, 72 k-points, 69 bands, k·p interpolation between the k-points): 30 s on 4 vCPUs (Intel Xeon).", "r²SCAN+rVV10 single point with independent-particle optics (6 atoms, 72 k-points, 1 k-point for the optics, 19 empty bands): 15 s on 4 vCPUs (Intel Xeon).", "Together these used 5.7 vCPU-minutes."]}}